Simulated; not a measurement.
{"formula": "Ge3SeS2", "space_group": "P2_1/m", "property": "point defect", "of": {"defect": "Ga on Ge's site", "site": ["Ge", "2e", 0.3393, 0.25, 0.8312]}, "method": {"name": "DD-RSH-CAM supercell at one k-point, with the atoms held where r²SCAN+rVV10 left them after a search in PBEsol, and corrected for its size", "program": "VASP 6.6.1, with our DFT code for the band gap and the permittivities, and pydefect 0.10.1 for the correction", "known_error": "Seventeen donors' levels were 0.19 eV from measured ones on average, but the six deeper than 0.1 eV were 0.4 off and the worst 1.7."}, "notes": ["Only the nearest neighbours are listed, so longer bonds may be left out."], "caution": "Some of these results are doubtful; see the notes after them.", "values": {"host_band_gap_eV": 0.85, "stable_charges": [0, -1], "transition_levels": [{"charges": "0/-1", "above_valence_band_eV": null, "below_conduction_band_eV": null}]}, "structure": {"cell": {"a": 5.785, "b": 3.664, "c": 12.435, "beta": 98.87}, "sites": [["Ge", "2e", 0.1215, 0.25, 0.1519], ["Ge", "2e", 0.255, 0.25, 0.4931], ["Ge", "2e", 0.3393, 0.25, 0.8312], ["Se", "2e", 0.5227, 0.25, 0.2841], ["S", "2e", 0.7333, 0.25, 0.9491], ["S", "2e", 0.9478, 0.25, 0.6117]], "relaxed_in": "r²SCAN+rVV10", "starting_structure": "a calculated one from the Alexandria database"}, "ground_state": {"method": "r²SCAN+rVV10", "program": "our DFT code", "energy_above_hull_meV_per_atom": 64, "magnetic_order": "none"}, "notes_on_the_results": {"notes": ["Charges from +1 to −1 were calculated, in a supercell of 72 atoms whose images lie 11.6 Å apart. There, at one mean-value k-point, away from Γ, VASP relaxed ten defect structures with PBEsol, and then, with r²SCAN+rVV10, the best at each charge that the defect held. A relaxation stops, often at its first step in the second functional, once it is predicted to gain under 4 meV more in the first or 8 meV in the second, and that gain is counted. One that runs out of steps may have up to 50 meV left. The size correction (after Kumagai and Oba) uses a static permittivity of 18 to 32 by axis. Of three sites it is on the one that is lowest at a charge of −1, by 0.04 and 0.12 eV in PBEsol. Its other charges were started only there, and on another site its levels may differ.", "VASP then ran DD-RSH-CAM on two of the defect's structures and on the perfect cell, with the atoms held. Those are the states that were stable in r²SCAN or might become so, and the hybrid hasn't tested any other charge. The valence-band top is the perfect cell's highest level, moved by r²SCAN's step from its k-point to the true top, and the gap of 0.8 eV is DD-RSH-CAM's by our DFT code. DD-RSH-CAM's share of exact exchange falls from 100% at short range to 8% at long range, which is the inverse of the crystal's electronic permittivity, and is half way between at 0.4 Å.", "A carrier is widely spread in the hybrid. In so small a cell its exchange with itself and the size correction then make its level too deep, so that isn't settled. In our tests such acceptors came out 0.15 to 0.35 eV deeper than measured.", "As the Fermi level rises through the gap, the defect's charge goes from 0 to −1. (0/−1) isn't settled, and came out 0.20 eV above the valence-band top and 0.65 eV below the conduction-band bottom. No positive state was found to be stable in the gap.", "Counting from the valence-band top, the study from r²SCAN+rVV10's energies, in HSE06's gap of 0.9 eV, has (0/−1) at 0.03 eV. That puts (0/−1) 0.87 eV below HSE06's conduction-band bottom.", "At a charge of −1, it has 2 Se at 2.59 Å, 1 S at 2.74 Å and 2 Ge at 2.84 to 2.87 Å, where Ge had 1 S at 2.51 Å and 2 Se at 2.53 Å (of which 1 S is now 3.27 Å away), and lies 0.6 Å off the site. At a charge of 0, with one unpaired electron, it has 2 Se at 2.55 Å, 1 S at 2.60 Å and 2 Ge at 2.82 to 2.85 Å, where Ge had 1 S at 2.51 Å and 2 Se at 2.53 Å (of which 1 S is now 3.44 Å away), and lies 0.8 Å off the site.", "At a charge of 0 a carrier has a wide orbital, which in so small a cell gains up to 0.13 eV too much by exchange with itself, so it may be bound that much less.", "The remaining notes are on the crystal's structure and ground state.", "At its size, the gap in r²SCAN+rVV10 is typically 20 to 40% too narrow, by our tests, and can be under half the real one."]}, "run_times": {"this_property": ["Our DFT code, r²SCAN DFPT permittivity and Born charges with their ground state (12 atoms, 100 k-points, further k-points of its own for the field's response): 72 s on 16 vCPUs (AMD EPYC).", "Our DFT code, RPA@r²SCAN dielectric matrix at one q-point with its ground state (12 atoms, 4 k-points, 1,087 empty bands, 150 eV screening cutoff): 25 s on 16 vCPUs (AMD EPYC).", "Our DFT code, DD-RSH-CAM single point (12 atoms, 70 k-points): 2.9 min on 16 vCPUs (Intel Xeon).", "Our DFT code, DD-RSH-CAM's screened stand-in single point with band energies (12 atoms, 70 k-points, bands at 6 k-points): 3.8 min on 16 vCPUs (Intel Xeon).", "Our DFT code, r²SCAN single point, 2 runs (12 atoms): 9 s (40 k-points) and 20 s (144 k-points) on 4 vCPUs (AMD EPYC).", "Our DFT code, r²SCAN single point with band energies (12 atoms, 100 k-points, bands at 148 k-points): 15 s on 16 vCPUs (AMD EPYC).", "Our DFT code, r²SCAN single point with band energies, 2 runs (12 atoms, 100 k-points): 17 s (bands at 22 k-points) and 17 s (bands at 30 k-points) on 4 vCPUs (AMD EPYC).", "Our DFT code, HSE06 single point with band energies (12 atoms, 70 k-points, bands at 6 k-points): 3.4 min on 16 vCPUs (AMD EPYC).", "Our DFT code, r²SCAN single point with band energies (12 atoms, 70 k-points, bands at 4 k-points): 19 s on 4 vCPUs (AMD EPYC).", "Our DFT code, r²SCAN DFPT Γ-point phonons, permittivity and Born charges with their ground state (12 atoms, 100 k-points, further k-points of its own for the field's response): 1.7 min on 16 vCPUs (AMD EPYC).", "pydefect, finite-size charge corrections, 10 runs: 2 to 3 s each on 4 vCPUs (AMD EPYC), summing to 25 s.", "Its runs, timed or not, include those on the perfect crystal, and the semilocal search for the defect's structures."]}}